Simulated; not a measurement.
{"formula": "La2O2(SO4)", "space_group": "C2/c", "property": "electric field gradients and quadrupole couplings", "method": {"name": "r²SCAN", "program": "dft", "known_error": "In our tests on 74 crystals, 83 quadrupole couplings of various elements lay typically 10% from the measured ones, and within 25% four times in five, though small ones can be far off."}, "notes": ["The gradients are for atoms at rest. Vzz is the tensor's principal value of largest size. A coupling is the size of eQVzz/h, for the isotope's tabulated quadrupole moment Q (Stone, IAEA, INDC(NDS)-0833, 2021). A site's number counts its element's sites in the structure's order.", "The remaining notes are on the crystal's structure and ground state.", "The gap in r²SCAN is typically 20 to 30% too narrow, by our tests."], "structure": {"cell": {"a": 14.41, "b": 4.289, "c": 8.387, "beta": 107.04}, "sites": [["La", "8f", 0.1673, 0.0058, 0.0836], ["S", "4e", 0, 0.442, 0.25], ["O", "8f", 0.001, 0.2387, 0.3942], ["O", "8f", 0.0888, 0.3658, 0.793], ["O", "8f", 0.2474, 0.4869, 0.6236]], "relaxed_in": "r²SCAN", "starting_structure": "a calculated one from the Materials Project"}, "values": {"sites": {"La": {"Vzz_1e21_V_per_m2": 4.15, "asymmetry": 0.75, "Vzz_axis": "at 73° to its shortest bond (to O)", "isotope": "139La", "quadrupole_coupling_size_MHz": 20.7, "highest_NQR_line_MHz": 4.16}, "S": {"Vzz_1e21_V_per_m2": 0.79, "asymmetry": 0.3, "isotope": "33S", "quadrupole_coupling_size_MHz": 1.33, "highest_NQR_line_MHz": 0.673}, "O1": {"Vzz_1e21_V_per_m2": 13.3, "asymmetry": 0.25, "isotope": "17O", "quadrupole_coupling_size_MHz": 8.24, "highest_NQR_line_MHz": 2.44}, "O2": {"Vzz_1e21_V_per_m2": 13.1, "asymmetry": 0.04, "isotope": "17O", "quadrupole_coupling_size_MHz": 8.12, "highest_NQR_line_MHz": 2.43}, "O3": {"Vzz_1e21_V_per_m2": 1.0, "asymmetry": 0.75, "isotope": "17O", "quadrupole_coupling_size_MHz": 0.622, "highest_NQR_line_MHz": 0.171}}}, "ground_state": {"method": "r²SCAN", "program": "dft", "energy_above_hull_meV_per_atom": 0, "magnetic_order": "none"}, "run_times": {"this_property": ["r²SCAN single point with electric field gradients (18 atoms, 200 k-points): 10 s on 16 vCPUs (Intel Xeon)."]}}